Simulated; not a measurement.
{"formula": "CuMnGaS3", "space_group": "Cm", "property": "magnetic ground state among collinear orders", "method": {"name": "r²SCAN", "program": "dft", "known_error": "On insulators without a U in our tests, it told rightly whether a magnet has a net moment or is an antiferromagnet in 124 of 135, missed measured ordered moments by 0.4 μB on average, and gave an order to 9 of 22 that really have none. Its competing phases and elements may have used one too. Put on one zero, their energies agreed within 0.13 meV per atom in nine of ten, but about one magnetic run in fifty ended in another state."}, "notes": ["The moments are spins alone, and a site's is that within a sphere whose radius is about 0.4 of its atom's shortest bond."], "caution": "Some of these results are doubtful; see the notes after them.", "values": {"magnetic_order": "antiferromagnetic", "kind_of_order_is_decided_in_this_method": true, "net_moment_μB_per_formula_unit": 0.0, "site_moments_μB": {"Mn": [4.11, -4.11]}, "list_of_orders": [{"order": "the ground state's order (spins opposed in all of the Mn–Mn pairs at 3.80 Å, none at 5.43 Å and 2/3 at 6.61 Å)", "energy_meV_per_magnetic_atom": -61}, {"order": "spins opposed in all of the Mn–Mn pairs at 3.80 Å, half at 5.43 Å and half at 6.61 Å", "energy_meV_per_magnetic_atom": -60}, {"order": "spins opposed in all of the Mn–Mn pairs at 3.80 Å, all at 5.43 Å and 1/3 at 6.61 Å", "energy_meV_per_magnetic_atom": -60}, {"order": "spins opposed in none of the Mn–Mn pairs at 3.80 Å, all at 5.43 Å and 2/3 at 6.61 Å", "energy_meV_per_magnetic_atom": -5.3}, {"order": "parallel spins", "energy_meV_per_magnetic_atom": 0}]}, "structure": {"cell": {"a": 12.643, "b": 3.772, "c": 5.437, "beta": 115.43}, "sites": [["Cu", "2a", 0, 0, 0], ["Mn", "2a", 0.3341, 0, 0.3293], ["Ga", "2a", 0.6611, 0, 0.6416], ["S", "2a", 0.1595, 0, 0.8954], ["S", "2a", 0.5026, 0, 0.2397], ["S", "2a", 0.8321, 0, 0.5958]], "relaxed_in": "r²SCAN", "starting_structure": "a calculated one, made by putting other elements into a structure from the Materials Project or the Crystallography Open Database and relaxing it with the learned potential PET-OMat"}, "ground_state": {"method": "r²SCAN", "program": "dft", "energy_above_hull_meV_per_atom": 23}, "notes_on_the_results": {"notes": ["By their coarse meshes of k-points, the list's energies can be several meV off.", "Spins are opposed in all of the Mn–Mn pairs at 3.77 Å and in none at 5.44 Å. The spins form alternating (110) layers, 3.6 Å apart.", "This is the lowest state found from seven collinear starts. The list's distances and energies, per Mn, are from rougher runs with fewer k-points, on the structure relaxed from parallel spins. With the two compared states relaxed and with the full k-points, this state lies 65 meV per Mn below parallel spins. The list leaves out further states, from −4.9 up.", "Without a U, the gap in r²SCAN of a compound with moments on an open d shell can be several times too narrow."]}}